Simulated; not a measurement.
{"formula": "Cu2FeGeS4", "space_group": "I-42m", "property": "band gap", "method": {"name": "HSE06, without phonons or spin–orbit coupling", "program": "dft", "known_error": "In our tests on 44 magnetic insulators of 3d metals, HSE06 missed the measured gap, mostly an edge of absorption, by 0.7 eV on average, and was usually too wide."}, "notes": ["Whether the gap is direct is judged in the zone of the magnetic cell, which is twice as large as the crystal's primitive cell and folds its bands.", "HSE06 can open a false gap in a magnetic chalcogenide, pnictide or intermetallic compound of V, Cr, Fe, Co or Ni that is really a metal, or make a real gap far too wide: in one of our tests three times the measured one.", "The remaining notes are on the crystal's structure and ground state.", "r²SCAN can choose the wrong magnetic order, or give one to a crystal that really has none."], "values": {"band_gap_eV": 1.94, "gap_type": "indirect", "least_direct_gap_eV": 2.23}, "structure": {"cell": {"a": 5.313, "c": 10.435}, "sites": [["Cu", "4d", 0, 0.5, 0.25], ["Fe", "2a", 0, 0, 0], ["Ge", "2b", 0, 0, 0.5], ["S", "8i", 0.2453, 0.2453, 0.374]], "relaxed_in": "r²SCAN", "starting_structure": "a measured one from the Crystallography Open Database"}, "ground_state": {"method": "r²SCAN", "program": "dft", "energy_above_hull_meV_per_atom": 0, "band_gap_eV": 0.78, "magnetic_order": "antiferromagnetic"}, "run_times": {"this_property": ["HSE06 single point with band energies (16 atoms, 30 k-points, bands at 4 k-points, spin-polarised): 5.2 min on 16 vCPUs (AMD EPYC)."]}}